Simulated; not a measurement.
{"formula": "Tl2FeF6", "space_group": "P-1", "property": "electric field gradients and quadrupole couplings", "method": {"name": "r²SCAN+U (U = 2.5 eV on Fe)", "program": "dft", "known_error": "In our tests on 74 crystals, none a known magnet or with a U, 83 quadrupole couplings lay typically 10% from the measured ones, but small ones can be far off, and in four salts with nearly degenerate d orbitals Fe's Mössbauer splittings were mostly 1.6 to 3 times too large."}, "notes": ["The gradients are for atoms at rest. Vzz is the tensor's principal value of largest size. A site's number counts its element's sites in the structure's order.", "Spin–orbit coupling is left out, which can move the gradients at and beside Tl. In our tests it moved some heavy elements' by next to nothing, and Bi's in Bi₂Se₃ by over half.", "We haven't compared a gradient at Tl1 and Tl2 with measurement, so the known error doesn't cover it.", "The gradients are those of the magnetic state, whose order, uneven filling of the orbitals or slight distortion can give a site a gradient or an asymmetry that the structure's symmetry forbids. Where it makes a site's atoms differ, the largest is given.", "The remaining notes are on the crystal's structure and ground state.", "r²SCAN+U can choose the wrong magnetic order, or give one to a crystal that really has none."], "caution": "Some of these results are doubtful; see the notes after them.", "values": {"sites": {"Tl1": {"Vzz_1e21_V_per_m2": 11.8, "asymmetry": 0.98}, "Tl2": {"Vzz_1e21_V_per_m2": -13.0, "asymmetry": 0.1}, "Fe": {"Vzz_1e21_V_per_m2": 1.9, "asymmetry": 0.79}, "F1": {"Vzz_1e21_V_per_m2": -6.43, "asymmetry": 0.65, "Vzz_axis": "at 82° to its shortest bond (to Fe)"}, "F2": {"Vzz_1e21_V_per_m2": -7.73, "asymmetry": 0.94, "Vzz_axis": "at 83° to its shortest bond (to Fe)"}, "F3": {"Vzz_1e21_V_per_m2": 5.97, "asymmetry": 0.78, "Vzz_axis": "towards a neighbouring Fe"}, "F4": {"Vzz_1e21_V_per_m2": -4.72, "asymmetry": 0.96, "Vzz_axis": "at 80° to its shortest bond (to Fe)"}, "F5": {"Vzz_1e21_V_per_m2": 8.47, "asymmetry": 0.44, "Vzz_axis": "towards a neighbouring Fe"}, "F6": {"Vzz_1e21_V_per_m2": 8.09, "asymmetry": 0.57, "Vzz_axis": "towards a neighbouring Fe"}}}, "structure": {"cell": {"a": 5.025, "b": 6.683, "c": 8.783, "alpha": 83.3, "beta": 88.25, "gamma": 73.84}, "sites": [["Tl", "2i", 0.1061, 0.2567, 0.3873], ["Tl", "2i", 0.2133, 0.7516, 0.892], ["Fe", "2i", 0.4551, 0.7536, 0.2594], ["F", "2i", 0.1154, 0.8661, 0.1403], ["F", "2i", 0.2024, 0.357, 0.6225], ["F", "2i", 0.2606, 0.8493, 0.4435], ["F", "2i", 0.3779, 0.3308, 0.9367], ["F", "2i", 0.4011, 0.4775, 0.2928], ["F", "2i", 0.4829, 0.9713, 0.7734]], "relaxed_in": "r²SCAN+U (U = 2.5 eV on Fe)", "starting_structure": "a calculated one from the Open Quantum Materials Database"}, "ground_state": {"method": "r²SCAN+U", "program": "dft", "energy_above_hull_meV_per_atom": 105, "magnetic_order": "ferromagnetic", "kind_of_order_is_decided_in_this_method": false}, "notes_on_the_results": {"notes": ["By Löwdin's projections, F2's p orbital along the axis of Vzz holds 1.95 electrons, and the two across it 1.84 each on average; F5's p orbital along the axis of Vzz holds 1.81 electrons, and the two across it 1.92 each on average; F6's p orbital along the axis of Vzz holds 1.81 electrons, and the two across it 1.92 each on average. These counts move charge from anions to cations, so they compare only between sites with like neighbours, and to about 0.03 electron. In our tests an imbalance of under 0.2 electron followed the gradient poorly.", "At Tl1, Tl2 and Fe, a coarser mesh of k-points may change the gradient by up to a quarter, or by 0.04 × 10²¹ V/m² where it is small.", "Where the asymmetry is near 1, Vzz's sign and axis say little.", "The remaining notes are on the crystal's structure and ground state.", "The crystal's relaxation began in space group Fm-3m with 9 atoms in the primitive cell, and didn't keep that symmetry.", "The magnetic order is undecided, since the lowest states are too close to rank with confidence.", "The electrons with a U may settle in several states, and this is the lowest that a search found in this cell.", "The ground state's Fermi level lies about 0.8 eV above a gap of about 0.5 eV, with 2 electrons between them for every 18 atoms, and about 0.7 eV below a gap of about 1.1 eV, with 2 holes between them for every 18 atoms.", "The crystal comes out as a metal with its U, which suits insulators: a U favours moments, and an order of charges or orbitals that would open a gap can be missed."]}, "run_times": {"this_property": ["r²SCAN+U single point with electric field gradients, 2 runs (36 atoms, spin-polarised): 3.1 min (96 k-points) and 10 min (200 k-points) on 16 vCPUs (Intel Xeon).", "r²SCAN+U single point (36 atoms, 256 k-points, spin-polarised): 4.7 min on 32 vCPUs (Intel Xeon).", "Together these used 6.1 vCPU-hours."]}}